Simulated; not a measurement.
{"property": "binding of a point defect to a dislocation", "host": "AlP", "host_structure": "zinc-blende", "dislocation": "30° Shockley partial", "burgers_vector": "1/6⟨112⟩, 2.24 Å long", "line": "⟨110⟩", "glide_plane": "{111}", "core": "Al core", "form": "glide set, with its core atoms paired along the line", "defect": "Ti in place of Al", "series": ["Substitutes for Al, and its vacancy, at the 30° Shockley partial (Al core) in AlP, by defect", "Ti in place of Al at the dislocations of AlP, by dislocation"], "definition": "The defect's energy in the perfect crystal less that at its best place found at the core, each over the same cell without it, so that a positive value means attraction. The defect is defined by the atoms added and removed, and may take any shape. The main value has the Fermi level 55% of the way up each method's own gap, which is about as near to the middle as the clean cores stay neutral in HSE06, and on each side the charge that HSE06 makes stable there, among those found. The cores' own bands keep their filling.", "cell": "A periodic cell of 576 atoms, 15.5 Å long along the line, has two straight dislocations of opposite sign, joined by a ribbon of intrinsic stacking fault. Each lies 19 Å from the nearest other, and the cell was strained to cancel its mean stress, except along the line. The two cores are chemically unlike, and can carry opposite charges, which shifts each one's electrostatic potential. One dislocation takes the defect.", "method": "Plane-wave PAW DFT in our DFT code, at 0 K, with no vibrations or spin–orbit coupling. Every run has a cutoff of 330 eV (the middle of its fade, and below the program's default for many elements) and Gaussian smearing of 0.01 eV. r²SCAN relaxed the structures, at its own lattice. The values in HSE06 and a dielectric-dependent r²SCAN hybrid (13.6% exact exchange, which is 1/ε∞ in r²SCAN) are single points on those. Each supercell's energy follows our DFT code's search for lower electronic states, magnetic ones included. The reference is a perfect supercell of 576 atoms with the same length along the line. Forces are under 0.02 eV/Å, at the k-point (¼, ¼, ¼). Charged cells have Kumagai and Oba's correction, with r²SCAN's static permittivity (a mean of 9.5), and the two cells are aligned by the potential at the atoms farthest from the cores. A charge counts only where our own test finds its carriers bound to the defect, and not spread through the cell or along a core. A carrier that only a hybrid's own relaxation would trap is missed.", "search": "At the core the learned potential PET-MAD made 62 relaxations, from unlike sites and from random leaps. At each charge of the main search another learned potential relaxed 42 starts. DFT relaxed 22 structures: the lowest of those and some sites picked for their strain or bonding, and at other charges its own lowest and some with a bond opened, and some for their likeness to the crystal's best. The perfect crystal was searched likewise, with 3 in DFT.", "known_errors": "This kind of calculation missed its small check against measurements. In Si, r²SCAN binds neutral O 44% and neutral B 90% more strongly than measured, and neutral Au 53% more weakly, though measurements average over sites. A weaker check of sites, mostly against images of nitride alloys, passed with 9 of 10: in eight cases in GaN, AlN and diamond (four from one experiment) r²SCAN puts the solute on the observed side of the core, as its size alone would, and in GaN it picks the dislocation that gathers more Al, but not the one that gathers more Mg. Binding energies in other hosts, and the charge levels, are unchecked. In 15 repeats, a cell with 1.8 times the atoms changed r²SCAN's binding by 0.025 eV (3%) on average, and by up to 0.08 eV (20%) for a charged dopant in GaAs. In 5, a longer line changed it by 0.016 eV (1%) on average. In 29 random cases, two searches from different seeds, one twice as wide and neither with exchanges of atoms, gave main values within 0.05 eV in 25. For a vacancy and an interstitial in SiC they differed by 0.6 and 0.7 eV (19 and 66%). In 6 cases the energy at some charge differed by over 0.1 eV, so the other charges and the levels are less sure. On 67 bindings in 14 semiconductors, r²SCAN in VASP differed by 0.024 eV (2%) on average, and at most by 0.18 eV (43%), for Cu in InP. That leaves out five in which VASP ended in another spin state, and those in which it gave no value. In 58 tests of r²SCAN, PBEsol and RPBE on small cells, these settings gave forces within 0.5% of those at 600 eV with the default cores.", "doubts": ["Some of these results are doubtful; see the notes after them."], "charge": {"at_the_core": 0, "in_the_perfect_crystal": 0}, "binding_energy_eV": {"r²SCAN": 0.45, "HSE06": 0.41, "dielectric-dependent r²SCAN hybrid": 0.43}, "by_charge": {"+3": {"r²SCAN at the core": "4 P at 2.38–2.47 Å, 0.0 μB, but not stable while the clean core is neutral, so the core itself may hold these carriers", "r²SCAN in the perfect crystal": "not calculated"}, "+2": {"r²SCAN at the core": "4 P at 2.38–2.46 Å, 1.0 μB, but not stable while the clean core is neutral, so the core itself may hold these carriers", "r²SCAN in the perfect crystal": "not calculated"}, "+1": {"r²SCAN at the core": "4 P at 2.37–2.47 Å, 0.0 μB", "r²SCAN in the perfect crystal": "4 P at 2.39 Å, 0.0 μB", "binding_eV": {"r²SCAN": 0.69, "HSE06": 0.69}}, "0": {"r²SCAN at the core": "4 P + 1 Al at 2.42–2.97 Å, 1.0 μB", "r²SCAN in the perfect crystal": "4 P at 2.44 Å, 1.0 μB", "binding_eV": {"r²SCAN": 0.45, "HSE06": 0.41}}, "−1": {"r²SCAN at the core": "changes the other dislocation's bonds, probably by passing carriers to it", "r²SCAN in the perfect crystal": "4 P at 2.46–2.47 Å, 2.0 μB"}}, "charge_levels": {"about": "Transitions between the charges that count, in eV above the perfect crystal's valence edge, so with no shallow, hydrogen-like ones. HSE06 has only the charges that r²SCAN makes stable, or nearly so, in or near its gap, at the core or in the crystal. The core's are given only within the window in which the clean core stays neutral, as judged by the clean array's bands and by opening a bond to trap two carriers. Here it's narrowed by a deeper trap, which separate runs found by relaxing a guest's charged form without the guest.", "r²SCAN": {"crystal's_gap": 1.92, "in_the_perfect_crystal": {"+1/0": 1.0, "0/−1": 1.85}, "window": [1.04, 1.85], "at_the_core": {"+1/0": 1.24}, "binding_eV_with_the_Fermi_level_at_the_window's_ends": [0.65, 0.45]}, "HSE06": {"crystal's_gap": 2.28, "in_the_perfect_crystal": {"+1/0": 0.98, "0/−1": 2.1}, "window": [1.26, 2.28], "at_the_core": "none found", "binding_eV_with_the_Fermi_level_at_the_window's_ends": [0.41, 0.23]}}, "by_place": {"about": "r²SCAN's binding at each unlike place that it relaxed, with the charge 0 there and in the perfect crystal.", "columns": ["x from the core's middle (Å)", "y", "the clean site's volume (% over the crystal's)", "nearest atoms", "binding (eV)"], "rows": [[2.9, 0.2, -3.6, "4 P + 1 Al at 2.42–2.97 Å", 0.45], [1.8, -2.8, 4.5, "4 P at 2.45–2.49 Å", 0.37], [3.1, 0.3, 0.4, "4 P at 2.41–2.47 Å", 0.31], [-0.8, 3.3, -4.9, "4 P at 2.39–2.50 Å", 0.27], [-9.5, -9.2, 0.1, "4 P at 2.44 Å", 0.01, "between the dislocations"], [0.3, 0.5, 3.0, "3 P + 1 Al at 2.38–2.77 Å", -0.17]]}, "structures_in_r²SCAN": {"about": "Of the main states. Atoms are given in Å from the guest, with z along the line, and at the core y normal to {111}. The crystal's nearest neighbours are 2.37 Å apart. A Löwdin charge depends on its basis, and suits only a comparison of the two places.", "clean_core": {"period_ang": 7.75, "in_7.75_ang_of_line": {"rings_of_3_4_5_or_7_atoms": {"5": 3}, "atoms_without_their_four_usual_neighbours": {"Al bonded to 1 Al and 3 P": 2}}, "shortest_and_longest_bonds_ang": {"Al–P": [2.32, 2.46], "Al–Al": [2.59, 2.59]}, "least_and_greatest_bond_angle_deg": [87, 127]}, "at_the_core": {"ang_from_the_core's_middle": 2.9, "side": "level with its middle", "clean_site's_Voronoi_volume_percent_over_the_crystal's": -3.6, "clean_site's_neighbours": {"P": 4}, "nearest_atoms": "4 P + 1 Al at 2.42–2.97 Å", "ang_off_its_site": 0.33, "host_atoms_that_moved_over_0.3_bonds": 0, "Lowdin_charge_e": 0.92, "moment_added_to_the_cell_muB": 1.0, "guest's_Hirshfeld_moment_muB": 0.87, "atoms": ["Ti 0.00 0.00 0.00", "P -0.78 -0.80 2.15", "P -0.97 -0.73 -2.14", "P 0.46 2.46 0.22", "P 2.42 -0.66 -0.17", "Al -2.76 0.36 -1.02", "Al -2.73 0.34 1.66", "Al -1.08 -3.08 1.53", "Al -0.60 3.32 -1.69", "Al 2.31 -3.03 -0.35", "P 0.04 -3.84 -0.45", "Al 0.32 0.13 -3.90", "Al 3.55 0.11 1.80", "Al 0.32 0.14 3.99", "Al -0.59 3.35 2.14", "Al -1.13 -3.07 -2.41", "Al 3.64 0.11 -2.03", "P -2.84 2.64 -1.57", "Al 2.67 3.28 0.11"]}, "in_the_perfect_crystal": {"nearest_atoms": "4 P at 2.44 Å", "ang_off_its_site": 0.0, "host_atoms_that_moved_over_0.3_bonds": 0, "Lowdin_charge_e": 0.95, "moment_added_to_the_cell_muB": 1.0, "guest's_Hirshfeld_moment_muB": 0.86, "relaxation_volume_from_the_cell's_pressure_ang3": 5.2, "atoms": ["Ti 0.00 0.00 0.00", "P 1.13 -0.83 -1.99", "P 1.16 -0.79 1.99", "P 0.01 2.44 0.02", "P -2.29 -0.82 -0.02", "Al -1.12 3.17 -1.94", "Al -3.36 0.00 1.94", "Al 3.36 0.00 -1.94", "Al 1.12 -3.17 1.94", "Al 0.00 0.00 -3.90", "Al 0.00 0.00 3.90", "Al 2.26 3.19 0.01", "Al -2.25 -3.19 -0.01", "Al -3.38 0.00 -1.96", "Al -1.12 3.19 1.96", "Al 3.38 0.00 1.95", "Al 1.12 -3.19 -1.95"]}}, "notes_on_the_results": {"doubts": ["In HSE06 the clean cell would itself take up charge at that Fermi level, so the neutral line isn't the true reference there."]}, "run_times": ["r²SCAN relaxation of the host alone in the dipole's cell, with a search for lower electronic states, in our DFT code (576 atoms): 26 s on one H100.", "a search of a defect's sites and shapes, with the learned potential PET-MAD, 2 runs (576 atoms): 204 to 384 s each on 16 vCPUs (AMD EPYC 9755).", "r²SCAN relaxation of the defect in the dipole's cell, with a search for lower electronic states, in our DFT code, 22 runs (576 atoms): 44 to 104 s each on one H100.", "relaxations with a learned potential, and not DFT, 8 runs (576 atoms): 4 to 14 s each on one shared H100.", "r²SCAN relaxation of the host after the guest has left, in the dipole's cell, with a search for lower electronic states, in our DFT code (576 atoms): 34 s on one H100.", "HSE06 single point of the defect in the dipole's cell, with a search for lower electronic states, in our DFT code, 6 runs (576 atoms): 61 to 134 s each on one H100.", "HSE06 single point of the host alone in the dipole's cell, with a search for lower electronic states, in our DFT code (576 atoms): 45 s on one H100.", "r²SCAN relaxation of carriers that the clean core traps, in the dipole's cell, with a search for lower electronic states, in our DFT code, 2 runs (576 atoms): 24 to 43 s each on one H100.", "HSE06 single point of carriers that the clean core traps, in the dipole's cell, with a search for lower electronic states, in our DFT code (576 atoms): 45 s on one H100.", "dielectric-dependent r²SCAN hybrid single point of the defect in the dipole's cell, with a search for lower electronic states, in our DFT code (576 atoms): 131 s on one H100.", "dielectric-dependent r²SCAN hybrid single point of the host alone in the dipole's cell, with a search for lower electronic states, in our DFT code (576 atoms): 65 s on one H100.", "r²SCAN relaxation of the host alone in the perfect supercell, with a search for lower electronic states, in our DFT code (576 atoms): 24 s on one H100.", "r²SCAN relaxation of the defect in the perfect supercell, with a search for lower electronic states, in our DFT code, 3 runs (576 atoms): 37 to 78 s each on one H100.", "HSE06 single point of the defect in the perfect supercell, with a search for lower electronic states, in our DFT code, 3 runs (576 atoms): 55 to 275 s each on one H100.", "HSE06 single point of the host alone in the perfect supercell, with a search for lower electronic states, in our DFT code (576 atoms): 44 s on one H100.", "dielectric-dependent r²SCAN hybrid single point of the defect in the perfect supercell, with a search for lower electronic states, in our DFT code (576 atoms): 240 s on one H100.", "dielectric-dependent r²SCAN hybrid single point of the host alone in the perfect supercell, with a search for lower electronic states, in our DFT code (576 atoms): 68 s on one H100."]}